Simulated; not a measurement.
{"formula": "Bi2Se3", "space_group": "R-3m", "property": "sound speeds, the Debye temperature, and rough estimates of the thermal conductivity", "method": {"name": "Christoffel's equation for sound, starting from the crystal as relaxed in revPBE+D3", "program": "dft", "run_in": "revPBE+D3", "by_quantity": ["Debye temperature, longitudinal speed of sound, transverse speed of sound: revPBE+D3, from the elastic constants"], "in_general": "The elastic constants, from strained cells in the ground state's own method, give the speeds and the Debye temperature. Cahill's model gives the conductivity of a glass, and Slack's formula a rough one for the crystal, with no scattering calculated and the anharmonicity guessed from Poisson's ratio. In our test on 51 measured crystals, with r²SCAN's elastic constants, Slack's was typically off by a factor of 2.6, either way. The ground state's own program gives the stresses. Our own scripts fit the elastic constants to them, and apply the published formulas."}, "structure": {"cell": {"a": 4.12, "c": 28.137}, "sites": [["Bi", "6c", 0, 0, 0.4014], ["Se", "3a", 0, 0, 0], ["Se", "6c", 0, 0, 0.2093]], "relaxed_in": "revPBE+D3", "starting_structure": "a measured one from the Crystallography Open Database"}, "values": {"longitudinal_sound_speed_of_a_polycrystal_in_km/s": 3.19, "shear_sound_speed_of_a_polycrystal_in_km/s": 1.86, "Debye_mean_of_the_sound_speeds_in_km/s": 1.98, "highest_sound_speed_in_any_direction_in_km/s": 3.88, "lowest_sound_speed_in_any_direction_in_km/s": 1.42, "acoustic_impedance_of_a_polycrystal_in_MRayl": 25.1, "Debye_temperature_from_the_elastic_constants_in_K": 195, "least_lattice_thermal_conductivity_at_300_K_by_Cahill's_model_in_W/(m_K)": 0.41, "lattice_thermal_conductivity_at_300_K_by_Slack's_formula_in_W/(m_K)": 5.0}, "notes_on_the_results": {"notes": ["Sound, from the elastic constants by the DFT code's revPBE+D3: in a polycrystal 3.19 km/s lengthwise and 1.86 in shear, from a bulk modulus of 43.8 GPa, a shear modulus of 27.2 GPa and a density of 7.89 g/cm³. Its acoustic impedance is 25.1 MRayl.", "The three waves' speeds in km/s are 3.41, 2.63 and 1.42 along a; 2.64, 2.15 and 2.15 along c. Over all directions they range from 1.42 to 3.88.", "Debye temperature: 195 K, from a mean speed of 1.98 km/s, which is over the single crystal's directions and weights the slowest waves most.", "Cahill's model gives 0.41 W/(m K) at 300 K for the conductivity that its lattice would have as a glass, which is roughly the least that it could have.", "Slack's formula gives 5 W/(m K) at 300 K, for 5 atoms in the primitive cell and a Grüneisen parameter of 1.47, which is only guessed from Poisson's ratio, 0.24. No scattering of phonons was calculated."]}, "run_times": {"this_calculation": ["revPBE+D3 relaxation in a fixed cell for the elastic constants, 5 runs (5 atoms, 17×17×17 k-mesh): from 43 s (3 steps) to 4.7 min (5 steps) on 16 vCPUs (Intel Xeon), summing to 15 min.", "revPBE+D3 single point for the elastic constants (5 atoms, 17×17×17 k-mesh): 25 s on 16 vCPUs (Intel Xeon).", "Together these used 4.0 vCPU-hours."]}}